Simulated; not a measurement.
{"formula": "MnRhSn4", "space_group": "I422", "property": "electric field gradients and quadrupole couplings", "method": {"name": "r²SCAN", "program": "dft", "known_error": "In our tests on 74 crystals, none a known magnet or with a U, 83 quadrupole couplings lay typically 10% from the measured ones, but small ones can be far off, and in four salts with nearly degenerate d orbitals Fe's Mössbauer splittings were mostly 1.6 to 3 times too large."}, "notes": ["The gradients are for atoms at rest. Vzz is the tensor's principal value of largest size. A coupling is the size of eQVzz/h, for the isotope's tabulated quadrupole moment Q (Stone, IAEA, INDC(NDS)-0833, 2021).", "Spin–orbit coupling is left out, which can move the gradients at and beside Sn. In our tests it moved some heavy elements' by next to nothing, and Bi's in Bi₂Se₃ by over half.", "The gradients are those of the magnetic state, whose order, uneven filling of the orbitals or slight distortion can give a site a gradient or an asymmetry that the structure's symmetry forbids. Where it makes a site's atoms differ, the largest is given. An NQR line leaves out the hyperfine field of that order, which would split it.", "The remaining notes are on the crystal's structure and ground state.", "r²SCAN puts grey tin, the reference for Sn, about 0.1 eV per atom too far below white tin, the metal (against the real difference in Mehl et al., arXiv:2010.07168). So a metal's formation energy can be about 0.1 eV too high for each Sn atom, as our fit to measured intermetallics also finds, with a wide scatter. That changes its energy above the hull only where elemental Sn is a competing phase.", "r²SCAN can give a metal moments that are too large, or that the real one lacks, and can choose the wrong order."], "caution": "Some of these results are doubtful; see the notes after them.", "structure": {"cell": {"a": 6.63, "c": 5.51}, "sites": [["Mn", "2a", 0, 0, 0], ["Rh", "2b", 0, 0, 0.5], ["Sn", "8j", 0.3398, 0.8398, 0.25]], "relaxed_in": "r²SCAN", "starting_structure": "a calculated one from the Open Quantum Materials Database"}, "values": {"sites": {"Mn": {"Vzz_1e21_V_per_m2": -2.45, "asymmetry": 0.0, "Vzz_axis": "along c (towards a neighbouring Rh)", "isotope": "55Mn", "quadrupole_coupling_size_MHz": 19.6, "highest_NQR_line_MHz": 5.88}, "Rh": {"Vzz_1e21_V_per_m2": -5.1, "asymmetry": 0.0}, "Sn": {"Vzz_1e21_V_per_m2": -9.79, "asymmetry": 0.26}}}, "ground_state": {"method": "r²SCAN", "program": "dft", "energy_above_hull_meV_per_atom": 63, "magnetic_order": "antiferromagnetic"}, "notes_on_the_results": {"notes": ["By Löwdin's projections, Mn's d orbitals hold 5.72 electrons, and dxy + dx²−y² − (dxz + dyz)/2 − dz² is +0.04, with z along the axis of Vzz. These counts move charge from anions to cations, so they compare only between sites with like neighbours, and to about 0.03 electron. A positive imbalance makes Vzz more positive, but uneven p orbitals, which aren't counted, often outweigh it.", "At Rh and Sn, a coarser mesh of k-points may change the gradient by up to a quarter, or by 0.04 × 10²¹ V/m² where it is small."]}, "run_times": {"this_property": ["r²SCAN single point with electric field gradients, 2 runs (12 atoms, spin-polarised): 44 s (360 k-points) and 82 s (768 k-points) on 16 vCPUs (AMD EPYC).", "r²SCAN single point (12 atoms, 360 k-points, spin-polarised): 51 s on 16 vCPUs (AMD EPYC).", "Together these used 47 vCPU-minutes."]}}